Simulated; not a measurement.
{"property": "hyperfine couplings of a paramagnetic defect, as ESR and ENDOR would see them", "host": "Hf₀.₅Zr₀.₅O₂ in hafnia's polar orthorhombic form, with Hf and Zr in alternate (001) planes", "formula": "HfZrO4", "defect": "Y on a site of Hf next to Y on a site of Zr", "symbol": "Y_Hf–Y_Zr", "charge": -1, "spin_S": "1/2", "method": "Every coupling is calculated by DFT, and not measured, in the plane-wave PAW program VASP 6.6.1 (a patched build), with the tensors as in Szász, Hornos, Marsman and Gali (Phys. Rev. B 88, 075202). Each is under its method's name: the screened hybrid HSE06; DD-PBE0, an unscreened hybrid with a share of 1/ε∞ = 0.205 of exact exchange (with ε∞ from r²SCAN in our DFT code); the meta-GGA r²SCAN; or the GGA PBEsol. With less exact exchange a trapped carrier tends to spread further. The cell has 144 sites, on r²SCAN's lattice from our DFT code, with the Γ point alone, a cutoff of 400 eV and the PAW files Hf_sv, O, Y_sv and Zr_sv_GW. The starting structure and the spin came from an earlier search over sites, shapes and spins, in r²SCAN and HSE06 in our DFT code. HSE06 relaxed it at that spin, aiming at forces under 0.05 eV/Å. Each method was then made self-consistent at that one structure and spin, from HSE06's orbitals. The contact term includes VASP's perturbative term for the core's polarisation at O, which VASP finds with a GGA's potential in every method. It leaves out the frozen core's polarisation at Hf, Y and Zr. No quadrupole coupling is given for Hf, as the field gradient there depends too much on the PAW file or on spin–orbit coupling. The calculation is scalar-relativistic, with no spin–orbit coupling, and so has no g shift and no orbital term. It has no vibrations either. Nuclear spins, moments and abundances are from EasySpin's table, after Stone (IAEA INDC(NDS)-0658 and 0650).", "lab_check": "For nuclei other than transition-metal guests' own, the method passed its check against 73 measured couplings of 45 centres: HSE06's median error in a coupling's size was 7%, with 65 within 30%. DD-PBE0's was 7%, r²SCAN's 10% and PBEsol's 19%. HSE06's median error in 16 measured quadrupole couplings' sizes was 8%, and 58 of 71 centres had the point group of their source's model. Signs weren't checked, and many of the measured values were read from abstracts or from others' tables. Another 8 measured centres have no finished calculation.", "known_error": "In tests in HSE06 on a few centres, the largest coupling of the atom with the most spin changed by up to 7% in a cell twice as large (5 centres, in SiC, AlN, Si₃N₄ and HfO₂), by up to 3% with a higher cutoff and finer grids (9 centres), and by under 1% when relaxed further (10). In the first two of those tests, weaker couplings changed by up to 11% and 6%. All of those were at the Γ point. For five more centres in smaller cells of InGaZnO₄, In₂O₃ and ZnO, three of them at a mean-value point, the higher cutoff and finer grids changed none by over 4%. In narrower gaps the spin reaches further, and the errors are larger: for Se⁺ in Si, in PBEsol, 512 sites on a mesh changed the nearest Si's coupling by about 20%, and a weaker one by over a factor of two. Each PAW file was tested on a few small radicals or free ions, against all-electron X2C in PySCF in the same functional, with the coupling's operator by our own code. Each isotope below has VASP's error in a for the worst test with s-like spin, and for the worst with pure p or d spin, whose a comes from polarisation alone, where there was such a test. Those errors are percentages of the all-electron HSE06 value, and a positive one lies on the side away from zero. With p or d spin, much of r²SCAN's and PBEsol's difference from HSE06 in a is this error in the core's treatment, so b and the atoms' spins compare the functionals more fairly. The field gradients weren't tested in that way. Quadrupole couplings of B, Zn, Ga, Ge and In may be somewhat off. Searching 61 defects again, with three times the random moves, found a lower state at 7 of their 183 stable charges (4%).", "definitions": "Couplings are for H = S·A·I, with the state's whole spin S, and include the sign of the isotope's magnetic moment. The isotropic part a is the contact term. The axial part b is half of the dipolar principal value of largest size, so an axial tensor has a + 2b along its axis and a − b across it. At g = 2, 28.0 MHz splits a line by 1 mT. Vzz is the electric field gradient's principal value of largest size, and η is |Vxx − Vyy|/|Vzz|. In the methods other than HSE06, b and Vzz are from the principal values whose axes lie nearest to HSE06's. An atom's spin is the net spin, in electrons, of all the space that is nearer to it than to any other atom, so a vacancy's is shared among its neighbours. The parts by angular momentum are those within its PAW sphere, which misses much of a diffuse orbital and can take in some of a neighbour's. Places are in Å from the defect's middle. They and the axes are in the Cartesian frame of the primitive cell below. A small v is a vacancy.", "notes": ["In the search this charge was never the lowest, at any Fermi level in the gap, so it would be seen only out of equilibrium, as after light or irradiation.", "A small a of Zr is rough, and wasn't used in finding the point group. The couplings were calculated with VASP's fine grid doubled. "], "structure_in_HSE06": {"in_words": "One Y lies on a 7-fold site of Hf, with 7 O at 2.20 to 2.34 Å. One Y lies on a 7-fold site of Zr, with 8 O at 2.15 to 2.98 Å. Those two atoms are 3.86 Å apart.", "atoms_as_element_x_y_z_spin": ["Y 1.44 0.00 1.29 0.00", "Y -1.44 0.00 -1.29 0.00", "O -0.56 1.78 -2.13 0.00", "O -0.11 -1.15 0.03 0.00", "O 0.36 1.69 0.39 0.05", "O 0.03 -1.09 2.62 0.00", "O 3.26 1.06 0.48 0.00", "O -2.59 -1.45 -2.59 0.00", "O -3.29 1.04 -2.08 0.01", "O 2.05 1.02 3.22 0.00", "O 2.62 -1.46 -0.03 0.00", "O 0.17 -1.08 -2.59 0.00", "O 2.77 -1.42 2.58 0.00", "O -2.77 -1.38 0.07 0.00", "O -2.23 1.15 0.64 0.66", "O -4.54 1.62 0.55 0.26"]}, "spin_on_all_atoms_by_element": {"HSE06": {"Hf": -0.03, "O": 1.04, "Y": 0.0, "Zr": -0.01}, "DD-PBE0": {"Hf": -0.03, "O": 1.04, "Y": 0.0, "Zr": -0.01}, "r²SCAN": {"Hf": -0.03, "O": 1.04, "Y": 0.0, "Zr": -0.01}, "PBEsol": {"Hf": -0.02, "O": 1.03, "Y": 0.0, "Zr": -0.01}}, "isotopes": {"⁸⁹Y": {"I": "1/2", "γ/2π_MHz/T": -2.095, "natural_abundance_percent": 100.0, "tests_on_radicals": {"with pure d spin": "none", "with s-like spin": {"all_electron_a_in_HSE06_MHz": -782, "VASP's_error_percent": {"HSE06": 3, "r²SCAN": 4, "PBEsol": 3}}, "VASP's_error_in_b_in_HSE06_percent": 8}}, "¹⁷O": {"I": "5/2", "γ/2π_MHz/T": -5.774, "Q_barn": -0.0256, "natural_abundance_percent": 0.038, "tests_on_radicals": {"with s-like spin": {"all_electron_a_in_HSE06_MHz": -275, "VASP's_error_percent": {"HSE06": 3, "r²SCAN": 15, "PBEsol": 6}}, "with pure p spin": {"all_electron_a_in_HSE06_MHz": -58.8, "VASP's_error_percent": {"HSE06": 5, "r²SCAN": 69, "PBEsol": 19}}, "VASP's_error_in_b_in_HSE06_percent": 2}}, "¹⁷⁷Hf": {"I": "7/2", "γ/2π_MHz/T": 1.728, "Q_barn": 3.37, "natural_abundance_percent": 18.6, "tests_on_radicals": {"with pure d spin": "none", "with s-like spin": {"all_electron_a_in_HSE06_MHz": 511, "VASP's_error_percent": {"HSE06": 10, "r²SCAN": 10, "PBEsol": 12}}, "VASP's_error_in_b_in_HSE06_percent": -7}}, "⁹¹Zr": {"I": "5/2", "γ/2π_MHz/T": -3.975, "Q_barn": -0.176, "natural_abundance_percent": 11.22, "tests_on_radicals": {"with pure d spin": {"all_electron_a_in_HSE06_MHz": 241, "VASP's_error_percent": {"HSE06": 16, "r²SCAN": 58}}, "with s-like spin": {"all_electron_a_in_HSE06_MHz": -255, "VASP's_error_percent": {"HSE06": -12, "r²SCAN": -9, "PBEsol": -10}}, "VASP's_error_in_b_in_HSE06_percent": 0}}}, "about_the_shells": "No symmetry was imposed on the runs. The approximate point group has those of the crystal's operations that keep the nearby atoms within 0.07 Å (0.2 Å in a flexible network, if its bonds match), and the main spins and their couplings within 15%, in HSE06 or on a mesh if one was run. Spins and tensors are averaged over it, since the supercell and its k-point often have less symmetry than the defect. Where they split like nuclei by more than that, the group found is too low. A shell is the nuclei of one element that lie about as far from the defect's middle and whose principal values match within about 5% of the largest, by symmetry or by chance. Its values are their mean, and its place, neighbours and axis are those of one of them. Only the defect's own atoms, those with the most spin and the most strongly coupled are given, and none that lies nearly as close to the defect's image in the next cell. The values are for one frozen structure, whose spin can be gathered on fewer atoms than ESR finds. A real centre that hops or tunnels between like distortions shows their average, and one on another of the host's sites may differ.", "approximate_point_group": "C1", "shells": [{"nucleus": "⁸⁹Y", "count": 1, "role": "the defect's own", "place_Å": "-1.44 0.00 -1.29", "from_the_nearest_atom_with_the_most_spin_Å": 2.38, "neighbours": "8 O at 2.15 to 2.98 Å", "spin_on_each_atom": {"HSE06": -0.002, "DD-PBE0": -0.002, "r²SCAN": -0.002, "PBEsol": -0.001}, "spin_in_its_sphere_in_HSE06": {"d": -0.003}, "isotropic_a_MHz": {"HSE06": 1.07, "DD-PBE0": 0.95, "r²SCAN": 1.04, "PBEsol": 0.77}, "axial_b_MHz": {"HSE06": -0.59, "DD-PBE0": -0.6, "r²SCAN": -0.6, "PBEsol": -0.59}, "principal_values_in_HSE06_MHz": [1.72, 1.62, -0.11], "axis_of_b_in_HSE06": "-0.20 0.47 0.86"}, {"nucleus": "⁸⁹Y", "count": 1, "role": "the defect's own", "place_Å": "1.44 0.00 1.29", "from_the_nearest_atom_with_the_most_spin_Å": 3.9, "neighbours": "7 O at 2.20 to 2.34 Å", "spin_on_each_atom": {"HSE06": -0.001, "DD-PBE0": 0.0, "r²SCAN": -0.001, "PBEsol": 0.0}, "isotropic_a_MHz": {"HSE06": 0.54, "DD-PBE0": 0.56, "r²SCAN": 0.76, "PBEsol": 0.85}, "axial_b_MHz": {"HSE06": -0.05, "DD-PBE0": -0.04, "r²SCAN": -0.04, "PBEsol": -0.03}, "principal_values_in_HSE06_MHz": [0.6, 0.57, 0.45]}, {"nucleus": "¹⁷O", "count": 1, "role": "the one with the most spin in HSE06", "place_Å": "-2.23 1.15 0.64", "neighbours": "2 Hf at 2.12 to 2.16 Å, 1 O at 2.36 Å and 1 Y at 2.38 Å", "spin_on_each_atom": {"HSE06": 0.665, "DD-PBE0": 0.638, "r²SCAN": 0.577, "PBEsol": 0.474}, "spin_in_its_sphere_in_HSE06": {"s": 0.011, "p": 0.553}, "isotropic_a_MHz": {"HSE06": -50.7, "DD-PBE0": -45.4, "r²SCAN": -78.9, "PBEsol": -25.9}, "core's_part_of_a_in_HSE06_MHz": 88.3, "axial_b_MHz": {"HSE06": -103, "DD-PBE0": -99.4, "r²SCAN": -90.4, "PBEsol": -72.1}, "principal_values_in_HSE06_MHz": [-257, 53.2, 51.9], "axis_of_b_in_HSE06": "0.86 -0.49 0.18", "quadrupole_coupling_eQVzz/h_MHz": {"HSE06": -11.3, "DD-PBE0": -10.8, "r²SCAN": -9.5, "PBEsol": -7.23}, "η_in_HSE06": 0.14}, {"nucleus": "¹⁷O", "count": 1, "place_Å": "-4.54 1.62 0.55", "from_the_nearest_atom_with_the_most_spin_Å": 2.36, "neighbours": "2 Hf at 2.05 to 2.28 Å and 1 Zr at 2.18 Å", "spin_on_each_atom": {"HSE06": 0.26, "DD-PBE0": 0.271, "r²SCAN": 0.277, "PBEsol": 0.272}, "spin_in_its_sphere_in_HSE06": {"s": 0.007, "p": 0.227}, "isotropic_a_MHz": {"HSE06": -38.1, "DD-PBE0": -35.2, "r²SCAN": -48.4, "PBEsol": -22.7}, "core's_part_of_a_in_HSE06_MHz": 36.9, "axial_b_MHz": {"HSE06": -42.9, "DD-PBE0": -44.4, "r²SCAN": -44.9, "PBEsol": -42.2}, "principal_values_in_HSE06_MHz": [-124, 5.14, 4.34], "axis_of_b_in_HSE06": "0.99 0.10 0.11", "quadrupole_coupling_eQVzz/h_MHz": {"HSE06": -4.2, "DD-PBE0": -4.35, "r²SCAN": -4.24, "PBEsol": -3.95}, "η_in_HSE06": 0.45}, {"nucleus": "¹⁷O", "count": 1, "place_Å": "0.36 1.69 0.39", "from_the_nearest_atom_with_the_most_spin_Å": 2.66, "neighbours": "1 Hf at 2.06 Å, 1 Zr at 2.11 Å and 2 Y at 2.20 to 2.98 Å", "spin_on_each_atom": {"HSE06": 0.054, "DD-PBE0": 0.059, "r²SCAN": 0.075, "PBEsol": 0.087}, "spin_in_its_sphere_in_HSE06": {"s": 0.002, "p": 0.049}, "isotropic_a_MHz": {"HSE06": -9.65, "DD-PBE0": -9.21, "r²SCAN": -13.5, "PBEsol": -7.24}, "core's_part_of_a_in_HSE06_MHz": 7.96, "axial_b_MHz": {"HSE06": -9.51, "DD-PBE0": -10.1, "r²SCAN": -12.4, "PBEsol": -13.5}, "principal_values_in_HSE06_MHz": [-28.7, -0.27, -0.01], "axis_of_b_in_HSE06": "0.87 0.49 0.05", "quadrupole_coupling_eQVzz/h_MHz": {"HSE06": 1.4, "DD-PBE0": 1.44, "r²SCAN": 1.65, "PBEsol": 1.66}, "η_in_HSE06": 0.62}, {"nucleus": "¹⁷⁷Hf", "count": 1, "place_Å": "-3.83 -0.12 1.34", "from_the_nearest_atom_with_the_most_spin_Å": 2.16, "neighbours": "7 O at 2.05 to 2.21 Å", "spin_on_each_atom": {"HSE06": -0.018, "DD-PBE0": -0.017, "r²SCAN": -0.015, "PBEsol": -0.011}, "spin_in_its_sphere_in_HSE06": {"s": -0.001, "p": -0.001, "d": -0.018}, "isotropic_a_MHz": {"HSE06": -20.8, "DD-PBE0": -19.9, "r²SCAN": -19.4, "PBEsol": -15.3}, "axial_b_MHz": {"HSE06": 0.67, "DD-PBE0": 0.63, "r²SCAN": 0.57, "PBEsol": 0.45}, "principal_values_in_HSE06_MHz": [-22.0, -20.8, -19.4]}, {"nucleus": "¹⁷⁷Hf", "count": 1, "place_Å": "-1.10 2.83 1.28", "from_the_nearest_atom_with_the_most_spin_Å": 2.12, "neighbours": "7 O at 2.06 to 2.22 Å", "spin_on_each_atom": {"HSE06": -0.011, "DD-PBE0": -0.011, "r²SCAN": -0.011, "PBEsol": -0.009}, "spin_in_its_sphere_in_HSE06": {"s": -0.001, "p": -0.001, "d": -0.011}, "isotropic_a_MHz": {"HSE06": -18.6, "DD-PBE0": -17.7, "r²SCAN": -18.0, "PBEsol": -14.2}, "axial_b_MHz": {"HSE06": -0.64, "DD-PBE0": -0.59, "r²SCAN": -0.56, "PBEsol": -0.4}, "principal_values_in_HSE06_MHz": [-19.9, -18.1, -17.8], "axis_of_b_in_HSE06": "0.63 0.70 0.32"}, {"nucleus": "⁹¹Zr", "count": 1, "place_Å": "-4.08 2.69 -1.30", "from_the_nearest_atom_with_the_most_spin_Å": 3.09, "neighbours": "7 O at 1.98 to 2.26 Å", "spin_on_each_atom": {"HSE06": -0.006, "DD-PBE0": -0.006, "r²SCAN": -0.006, "PBEsol": -0.005}, "spin_in_its_sphere_in_HSE06": {"s": -0.001, "d": -0.004}, "isotropic_a_MHz": {"HSE06": 2.76, "DD-PBE0": 2.51, "r²SCAN": 2.4, "PBEsol": 2.23}, "axial_b_MHz": {"HSE06": -0.24, "DD-PBE0": -0.27, "r²SCAN": -0.35, "PBEsol": -0.43}, "principal_values_in_HSE06_MHz": [3.1, 2.91, 2.28], "axis_of_b_in_HSE06": "0.16 -0.09 0.98", "quadrupole_coupling_eQVzz/h_MHz": {"HSE06": 26.1, "DD-PBE0": 26.3, "r²SCAN": 26.1, "PBEsol": 26.3}, "η_in_HSE06": 0.48}], "agreement_between_methods": {"about": "Each is against HSE06. The overlap is 1 − Σ|s − s′|/Σ(|s| + |s′|) over all atoms, and is 1 where their spins are the same. The counts and the mean are over the shells above that have a principal value of 5 MHz or more in HSE06, and the mean is of the changes' sizes, in the principal value whose axis lies nearest to that of HSE06's largest. DD-PBE0 has nearly HSE06's share of exact exchange in this host, so their agreement is little test.", "DD-PBE0": {"overlap_of_the_atoms'_spins": 0.98, "shells_with_the_same_sign_of_a": "5 of 5", "same_strongest_shell": true, "mean_change_in_the_largest_principal_value_percent": 4}, "r²SCAN": {"overlap_of_the_atoms'_spins": 0.92, "shells_with_the_same_sign_of_a": "5 of 5", "same_strongest_shell": true, "mean_change_in_the_largest_principal_value_percent": 11}, "PBEsol": {"overlap_of_the_atoms'_spins": 0.82, "shells_with_the_same_sign_of_a": "5 of 5", "same_strongest_shell": true, "mean_change_in_the_largest_principal_value_percent": 24}}, "host_crystal": {"space_group": "Pc", "primitive_cell_Å": ["0.0000 5.0511 0.0000", "-0.0077 0.0000 5.0781", "5.2654 0.0000 -0.0080"], "supercell_matrix": [[-2, 1, -1], [1, -2, -1], [-1, -2, 1]], "nearest_image_Å": 12.5}, "run_times": ["a rough start in PBEsol or PBEsol+U, an HSE06 relaxation, and the couplings in HSE06 and then in the three other methods, in VASP (144 atoms): 7,078 s on 16 vCPUs (Intel Xeon)."]}